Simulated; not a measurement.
{"formula": "K2Sn(OH)6", "space_group": "R-3", "property": "quasiparticle band gap", "method": {"name": "G₀W₀ from r²SCAN, without phonons or spin–orbit coupling, but for the values that name the coupling", "program": "dft", "known_error": "In our tests on 11 crystals to which it gave over 7 eV, G₀W₀ from r²SCAN missed the measured band gap by 0.45 eV on average and by up to 0.9, and was too wide in all five oxides and too narrow in three of four fluorides."}, "notes": ["For the gap with spin–orbit coupling, each band edge is moved as the coupling moves it in r²SCAN.", "Excitons absorb light below this gap: by some tens of meV in a covalent semiconductor, by up to several tenths of an eV in an oxide, and by 1 to 4 eV where molecular ions or separate groups, such as NO₂⁻ or VO₄³⁻, hold them.", "The DFT code gives the quasiparticle levels, and our own scripts extrapolate them in plane waves and k-points and interpolate them onto a denser mesh of k-points.", "Coordinates of k are in the reciprocal axes of the conventional cell."], "caution": "Some of these results are doubtful; see the notes after them.", "values": {"band_gap_eV": 7.18, "gap_type": "direct, or nearly so", "valence_top_at": "Γ", "conduction_bottom_at": "Γ", "least_direct_gap_eV": 7.18, "numerical_error_eV": 0.08, "quasiparticle_weight_at_valence_top": 0.79, "quasiparticle_weight_at_conduction_bottom": 0.86, "gap_between_the_same_states_in_r²SCAN_eV": 4.61, "gap_between_the_same_states_with_bare_exchange_eV": 14.2, "band_gap_with_spin_orbit_eV": 7.18, "least_direct_gap_with_spin_orbit_eV": 7.18}, "structure": {"cell": {"a": 6.553, "c": 12.604}, "sites": [["K", "6c", 0, 0, 0.2884], ["Sn", "3a", 0, 0, 0], ["O", "18f", 0.04, 0.4611, 0.7598], ["H", "18f", 0.0043, 0.562, 0.8038]], "relaxed_in": "r²SCAN", "starting_structure": "a measured one from the Crystallography Open Database"}, "ground_state": {"method": "r²SCAN", "program": "dft", "energy_above_hull_meV_per_atom": 0, "band_gap_eV": 4.61, "band_gap_with_spin_orbit_eV": 4.61, "magnetic_order": "none"}, "notes_on_the_results": {"notes": ["Other k-points, in another valley or along a flat band, lie so near an edge in energy that whether the gap is direct is too close to tell. Taken at face value, the valence band is 0.03 eV lower at a point near k = (0.3, −0.1, 0.25) than at Γ.", "On 50 k-points, with the screening and the empty bands cut off at 100 eV, G₀W₀'s gap is an unconverged 6.73 eV. Extrapolating the mesh, from 32 and 50 points, changes that by 0.00 eV. Extrapolating the basis, by runs with harder PAW files and cutoffs of up to 260 eV on a coarser mesh, and by a remainder that is fitted to higher cutoffs in small cells, changes it by +0.45 eV. The numerical error is about ±0.08 eV, mostly from the basis.", "Spin–orbit coupling changes r²SCAN's gap by under 0.02 eV."]}, "run_times": {"this_property": ["G₀W₀@r²SCAN quasiparticle energies with their ground state, 5 runs (15 atoms): from 8 s (4 k-points, 392 bands, 100 eV screening cutoff) to 51 s (4 k-points, 1,528 bands, 260 eV screening cutoff) on 4 vCPUs (Intel Xeon), summing to 2.0 min.", "G₀W₀@r²SCAN quasiparticle energies with their ground state (15 atoms, 50 k-points, 392 bands, 100 eV screening cutoff): 14 s on 16 vCPUs (Intel Xeon).", "r²SCAN single point with band energies (15 atoms, 4×4×4 k-mesh, bands at 4 k-points): 6 s on 4 vCPUs (Intel Xeon).", "r²SCAN+SOC single point with band energies (15 atoms, 4×4×4 k-mesh, with a search for the band edges over many further k-points): 7 s on 16 vCPUs (Intel Xeon).", "Together these used 14 vCPU-minutes."]}}